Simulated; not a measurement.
{"material": "Fe(110) on TaN-ended TaN(11−21) (ε-TaN structure)", "family": "metal films on conducting carbides and nitrides", "design": {"metal": "Fe(110)", "substrate": "epsilon-TaN(11-21):TaN"}, "interface": "Fe(110) on TaN-ended TaN(11−21) (ε-TaN structure)", "metal_structure": "bcc", "model": "A clean film on a clean face, at 0 K. It is strained to a common cell with at least six of its atoms to a layer, and never to a smaller one or a multiple of that, even where the two lattices match, so it usually meets the face at many different sites. The work of adhesion is the work to part them, or twice the metal's surface energy if that is less. The contact angle follows from it by the Young–Dupré equation.", "method": "r²SCAN+rVV10 with PAW at 450 eV, in the DFT code. The learned potential PET-MAD searched for the face's reconstruction and the film's placing, and DFT relaxed the lowest that it found, with the ceramic's lower half held and the film's outer layers rigid. There is no dipole correction. Each material's crystal and surface energy, and an insulator's band edges, were calculated once beforehand, and aren't among this design's timed runs.", "check_against_measurements": {"summary": "The work of adhesion was compared with published wetting, mostly read at second hand (Samsonov 1980, Xiao 1996, Nicholas 1998, Frage 2002, and others). Nearly all is of liquid drops, whose works were divided by 0.78, the median ratio of the liquids' measured tensions to the calculated surface energies. Only six pairs on these crystals were scored, too few for a verdict. Changes between Ag, Cu, Co and Ni on TiN were 0.89 J/m² off, against 1.68 for predicting none. The one change of substrate was 2.7 J/m² off, against a single doubtful angle for Co on ZrN, so the least change is supported only for a change of metal. On TiN and TiC, Ag, Cu, Co and Sn came out 0.5 to 1.2 J/m² too high. Pairs that reacted in the laboratory or were disputed were left out, though some are allowed here, such as Co on TiC. The angle was not scored, and the height is unchecked. Those six are all on the rock salt structure. Two that were found later, Cu on Mo₂C and Ag on Ti₂SnC, were missed by 0.1 and 0.2 J/m². The second was calculated to wet fully, so its value is just twice silver's surface energy. The other structures are unchecked, as are films of Sb, Bi and compounds.", "properties": {"work of adhesion": {"bar": "missed, with an error in a change of 1.30 J/m² where at most 0.45 was allowed, on 4 independent changes where 8 were needed", "least_change_taken_as_resolved": "1.5 J/m²"}}}, "warnings": ["This face's ending names its highest atoms, or an ionic crystal's highest cation, which needn't make up its whole outer plane.", "PET-MAD has no spin and distorts iron films, so this placing is little better than random. A defect left in the film can lower the work by about 0.25 J/m².", "The pair was screened for reactions by a potential with no spin, which can miss this metal's."], "work_of_adhesion_J_per_m2": 3.51, "work_to_part_J_per_m2": 3.51, "work_to_part_before_sides_relax_J_per_m2": 4.0, "work_to_part_by_PET_MAD_J_per_m2": 4.42, "given_back_as_sides_relax_J_per_m2": {"film": 0.3, "ceramic": 0.19}, "contact_angle_degrees": 76, "metal_surface_energy_J_per_m2": 2.84, "ceramic_surface_energy_mean_of_both_faces_J_per_m2": 3.29, "first_layer_above_highest_ceramic_atom_angstrom": 1.99, "first_layer_to_nearest_ceramic_atom": {"Fe–Ta": {"least_angstrom": 2.43, "mean_angstrom": 2.73, "film_atoms": 12, "film_atoms_near_the_least": 7, "near_means_within_angstrom": 0.35}, "Fe–N": {"least_angstrom": 2.01, "mean_angstrom": 2.65, "film_atoms": 12, "film_atoms_near_the_least": 5, "near_means_within_angstrom": 0.35}}, "in_the_top_angstrom_of_a_cell_of_the_bare_face": "3 N and 3 Ta", "area_angstrom2": 70.0, "film_principal_strains": [0.0495, -0.0354], "angle_as_laid_between_film_shortest_in_plane_bond_and_face_shortest_repeat_degrees": 11.5, "k_mesh": [3, 3, 1], "crystals": ["TaN is indexed in P-62m, with a = 5.189 Å, c = 2.904 Å, as DFT relaxed it. It started from the Crystallography Open Database's entry 2106407, which PET-MAD relaxed first."], "structure_relaxed_by_PET_MAD": {"cell_angstrom": [[5.101, 5.886, 0.0], [-6.792, 5.886, 0.0], [0.0, 0.0, 27.435]], "elements": ["Ta", "Ta", "N", "N", "N", "N", "N", "N", "Ta", "Ta", "Ta", "Ta", "Ta", "Ta", "N", "N", "N", "N", "N", "N", "Ta", "Ta", "Ta", "Ta", "Ta", "Ta", "N", "N", "N", "N", "N", "N", "Ta", "Ta", "Ta", "Ta", "Ta", "Ta", "N", "N", "N", "N", "N", "N", "Ta", "Ta", "Ta", "Ta", "Ta", "Ta", "N", "N", "N", "N", "N", "N", "Ta", "Ta", "Ta", "Ta", "Fe", "Fe", "Fe", "Fe", "Fe", "Fe", "Fe", "Fe", "Fe", "Fe", "Fe", "Fe", "Fe", "Fe", "Fe", "Fe", "Fe", "Fe", "Fe", "Fe", "Fe", "Fe", "Fe", "Fe", "Fe", "Fe", "Fe", "Fe", "Fe", "Fe", "Fe", "Fe", "Fe", "Fe", "Fe", "Fe", "Fe", "Fe", "Fe", "Fe", "Fe", "Fe", "Fe", "Fe", "Fe", "Fe", "Fe", "Fe"], "positions_angstrom": [[-2.614, 10.348, 6.257], [-1.768, 4.462, 6.257], [1.261, 1.68, 6.33], [0.416, 7.566, 6.33], [-1.729, 2.735, 5.5], [-2.574, 8.621, 5.5], [-3.124, 5.948, 6.574], [2.823, 5.948, 6.574], [-1.584, 7.543, 6.729], [-0.738, 1.657, 6.729], [0.792, 5.702, 6.825], [-5.154, 5.702, 6.825], [2.24, 2.652, 7.735], [1.394, 8.538, 7.735], [-1.734, 11.696, 8.11], [-0.888, 5.81, 8.11], [-2.775, 7.854, 8.535], [-1.929, 1.968, 8.535], [1.384, 4.321, 8.486], [-4.562, 4.321, 8.486], [-1.524, 9.669, 8.735], [-0.678, 3.783, 8.735], [3.004, 5.746, 8.731], [-2.943, 5.746, 8.731], [0.846, 0.976, 9.685], [0.0, 6.862, 9.685], [3.661, 4.231, 10.145], [-2.267, 4.25, 10.17], [-4.196, 6.246, 10.452], [1.776, 6.239, 10.425], [-0.006, 2.607, 10.462], [-0.861, 8.518, 10.429], [1.587, 4.063, 10.665], [-4.36, 4.094, 10.665], [-2.994, 8.032, 10.669], [-2.116, 2.145, 10.672], [-2.264, 11.115, 11.676], [-1.371, 5.282, 11.708], [-4.532, 8.493, 12.218], [1.415, 8.492, 12.132], [0.403, 4.502, 12.338], [-0.469, 10.457, 12.356], [-2.393, 6.922, 12.339], [3.627, 6.904, 12.369], [0.151, 2.404, 12.633], [-0.714, 8.313, 12.542], [-4.43, 6.377, 12.629], [1.543, 6.358, 12.546], [-3.649, 9.517, 13.829], [-2.83, 3.601, 13.735], [0.748, 0.863, 14.11], [-0.189, 6.641, 13.61], [-1.789, 8.75, 14.333], [-1.027, 2.937, 14.352], [2.126, 5.369, 14.353], [-3.736, 5.292, 14.343], [0.104, 4.724, 14.459], [-0.753, 10.548, 14.506], [-2.128, 6.655, 14.454], [3.76, 6.644, 14.526], [-1.428, 0.954, 16.87], [1.456, 3.37, 16.283], [-0.993, 3.259, 16.309], [-3.863, 2.736, 16.112], [1.615, 5.826, 16.263], [-0.874, 5.835, 16.527], [-3.389, 5.321, 16.306], [-5.615, 4.583, 16.82], [-1.249, 8.298, 16.243], [-3.677, 7.783, 16.267], [0.851, 0.98, 16.112], [3.781, 4.328, 16.524], [-0.061, -0.106, 18.191], [2.679, 3.037, 18.202], [0.324, 2.299, 18.06], [-2.417, 2.3, 18.122], [2.614, 5.446, 18.304], [0.411, 4.641, 17.969], [-1.941, 4.588, 18.1], [-4.157, 3.864, 18.174], [0.36, 7.33, 17.9], [-2.255, 6.94, 17.949], [-4.546, 6.486, 18.051], [-1.717, 9.229, 18.286], [-1.354, 0.692, 19.916], [1.196, 3.635, 19.916], [-1.211, 3.144, 19.916], [-3.618, 2.654, 19.916], [1.339, 6.087, 19.916], [-1.068, 5.597, 19.916], [-3.475, 5.106, 19.916], [-5.882, 4.616, 19.916], [-0.925, 8.049, 19.916], [-3.332, 7.559, 19.916], [1.053, 1.182, 19.916], [3.603, 4.125, 19.916], [-0.222, -0.289, 21.935], [2.328, 2.654, 21.935], [-0.079, 2.163, 21.935], [-2.486, 1.673, 21.935], [2.471, 5.106, 21.935], [0.064, 4.616, 21.935], [-2.343, 4.125, 21.935], [-4.75, 3.635, 21.935], [0.207, 7.068, 21.935], [-2.2, 6.578, 21.935], [-4.607, 6.087, 21.935], [-2.057, 9.03, 21.935]]}, "structure_relaxed_by_DFT": {"cell_angstrom": [[5.101, 5.886, 0.0], [-6.792, 5.886, 0.0], [0.0, 0.0, 27.435]], "elements": ["Ta", "Ta", "N", "N", "N", "N", "N", "N", "Ta", "Ta", "Ta", "Ta", "Ta", "Ta", "N", "N", "N", "N", "N", "N", "Ta", "Ta", "Ta", "Ta", "Ta", "Ta", "N", "N", "N", "N", "N", "N", "Ta", "Ta", "Ta", "Ta", "Ta", "Ta", "N", "N", "N", "N", "N", "N", "Ta", "Ta", "Ta", "Ta", "Ta", "Ta", "N", "N", "N", "N", "N", "N", "Ta", "Ta", "Ta", "Ta", "Fe", "Fe", "Fe", "Fe", "Fe", "Fe", "Fe", "Fe", "Fe", "Fe", "Fe", "Fe", "Fe", "Fe", "Fe", "Fe", "Fe", "Fe", "Fe", "Fe", "Fe", "Fe", "Fe", "Fe", "Fe", "Fe", "Fe", "Fe", "Fe", "Fe", "Fe", "Fe", "Fe", "Fe", "Fe", "Fe", "Fe", "Fe", "Fe", "Fe", "Fe", "Fe", "Fe", "Fe", "Fe", "Fe", "Fe", "Fe"], "positions_angstrom": [[-2.614, 10.348, 6.257], [-1.768, 4.462, 6.257], [1.261, 1.68, 6.33], [0.416, 7.566, 6.33], [-1.729, 2.735, 5.5], [-2.574, 8.621, 5.5], [-3.124, 5.948, 6.574], [2.823, 5.948, 6.574], [-1.584, 7.543, 6.729], [-0.738, 1.657, 6.729], [0.792, 5.702, 6.825], [-5.154, 5.702, 6.825], [2.24, 2.652, 7.735], [1.394, 8.538, 7.735], [-1.734, 11.696, 8.11], [-0.888, 5.81, 8.11], [-2.775, 7.854, 8.535], [-1.929, 1.968, 8.535], [1.384, 4.321, 8.486], [-4.562, 4.321, 8.486], [-1.524, 9.669, 8.735], [-0.678, 3.783, 8.735], [3.004, 5.746, 8.731], [-2.943, 5.746, 8.731], [0.846, 0.976, 9.685], [0.0, 6.862, 9.685], [3.648, 4.215, 10.117], [-2.298, 4.216, 10.114], [-4.182, 6.236, 10.452], [1.769, 6.232, 10.453], [-0.016, 2.62, 10.467], [-0.866, 8.51, 10.468], [1.576, 4.08, 10.66], [-4.373, 4.083, 10.66], [-2.979, 8.018, 10.665], [-2.129, 2.13, 10.664], [-2.264, 11.105, 11.652], [-1.41, 5.228, 11.639], [-4.535, 8.482, 12.142], [1.403, 8.473, 12.107], [0.387, 4.57, 12.322], [-0.465, 10.47, 12.348], [-2.318, 6.914, 12.322], [3.644, 6.911, 12.348], [0.161, 2.428, 12.602], [-0.696, 8.324, 12.605], [-4.406, 6.386, 12.599], [1.552, 6.376, 12.603], [-3.656, 9.499, 13.732], [-2.804, 3.623, 13.655], [0.793, 0.912, 14.023], [-0.084, 6.763, 13.872], [-1.812, 8.797, 14.396], [-0.998, 2.96, 14.296], [2.176, 5.34, 14.394], [-3.719, 5.317, 14.296], [0.124, 4.729, 14.428], [-0.706, 10.601, 14.483], [-2.128, 6.679, 14.426], [3.803, 6.691, 14.481], [-1.148, 0.911, 16.901], [1.452, 3.771, 16.502], [-1.103, 3.23, 16.288], [-3.524, 2.797, 16.491], [1.628, 6.225, 16.319], [-0.942, 5.775, 16.554], [-3.436, 5.253, 16.287], [-5.725, 4.877, 16.902], [-0.862, 8.382, 16.318], [-3.265, 7.858, 16.504], [1.18, 1.36, 16.049], [3.857, 4.45, 16.5], [-0.065, -0.077, 18.679], [2.489, 2.87, 18.492], [0.101, 2.398, 18.466], [-2.384, 1.92, 18.556], [2.6, 5.307, 18.534], [0.214, 4.817, 18.465], [-2.187, 4.338, 18.439], [-4.551, 3.8, 18.556], [0.344, 7.259, 18.41], [-2.054, 6.782, 18.466], [-4.431, 6.326, 18.467], [-1.907, 9.213, 18.534], [-1.202, 0.9, 20.517], [1.349, 3.843, 20.517], [-1.058, 3.352, 20.517], [-3.466, 2.862, 20.517], [1.492, 6.295, 20.517], [-0.915, 5.805, 20.517], [-3.322, 5.314, 20.517], [-5.73, 4.824, 20.517], [-0.772, 8.257, 20.517], [-3.179, 7.767, 20.517], [1.206, 1.39, 20.517], [3.756, 4.333, 20.517], [-0.07, -0.081, 22.536], [2.481, 2.862, 22.536], [0.074, 2.371, 22.536], [-2.334, 1.881, 22.536], [2.624, 5.314, 22.536], [0.217, 4.824, 22.536], [-2.19, 4.333, 22.536], [-4.598, 3.843, 22.536], [0.36, 7.276, 22.536], [-2.047, 6.786, 22.536], [-4.454, 6.295, 22.536], [-1.904, 9.238, 22.536]]}, "run_times": ["search of a film's placings with PET-MAD (108 atoms): 138 s on 16 vCPUs (AMD EPYC).", "r²SCAN+rVV10 relaxation of a slab (108 atoms): 967 s on 60 vCPUs (Intel Xeon).", "r²SCAN+rVV10 relaxation of a slab, 5 runs (48 to 60 atoms): 65 to 1,047 s each on 16 vCPUs (AMD EPYC, Intel Xeon)."]}